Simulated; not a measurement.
{"step": "Al(EtCp)Cl* → AlCl* + (EtCp)*", "abbreviations": {"EtCp": "ethylcyclopentadienyl, C7H9"}, "face": "CoAl(110)", "about": "Part of a network of reactions for the thermal atomic layer deposition of CoAl on itself. The slab was cut from the crystal at rev-vdW-DF2's lattice (a = 2.839 Å), and is 6.2 Å thick, with its lowest 50% of atoms held and Al and Co outermost. It's the face that NiAl and RhAl have lowest in rev-vdW-DF2, and its surface energy is 5% above that of CoAl's own lowest, (210), at the middle of the film's range of chemical potentials. In rev-vdW-DF2's tests of this slab with Cl, CO and an adatom, a finer k-mesh than the energies' moved an energy of adsorption by up to 0.02 eV (0.8%), a wider cell (where the site was the same) by 0.006 eV (0.3%), and more held layers by 0.04 eV (1.9%), where the percentages are of those energies' mean size. The clean slab has no moment in rev-vdW-DF2, but r²SCAN+rVV10 has a magnetic state that is 41 meV an atom lower, which isn't used.", "method": "Plane-wave PAW DFT in our DFT code. rev-vdW-DF2 made the structures and vibrations, from starts that learned potentials proposed, and r²SCAN+rVV10, optB88-vdW and RPBE are single points on those structures. optB88-vdW is close kin to rev-vdW-DF2, so their agreement shows little, and RPBE has no dispersion, so it binds large fragments too weakly. A star marks what is adsorbed. Each fragment is alone in its cell on a clean face, where a film that grows is crowded and rough. Energies are electronic, with no zero-point energy unless they say so. The slab is Al32Co32, with its lowest 32 atoms held, in a cell of 0.91 nm² by 25 Å, with a dipole correction. Its k-mesh is 2×2 shifted for structures and 3×3 shifted for energies, which are extrapolated from a Gaussian smearing of 0.2 eV. Each energy had a search for lower electronic states. rev-vdW-DF2's also tested for a magnet, and the other methods have spin only where it found one. Wavenumbers are with the slab held still, so by the reduced mass the stretch of a bond to one of its atoms is too low, by up to about half where that atom is much the lighter. Reactants and products are each at their lowest found, and apart, from runs that aren't among those timed here. Atoms count as bonded within 1.22 times the sum of their covalent radii plus 0.1 Å, and hollows of different stacking aren't told apart.", "search": "The learned potential PET-MAD began 32 scans, and refined the lowest, which it also tried at 24 other places. Another learned potential climbed from 32 copies of the lowest tops. DFT tried 3 of the lowest paths, and a lower one may exist. Moves between sites and conformers are taken to be faster than the step. One calculator jumped between all these structures, which is the likely cause of any warning on its trajectory's energy.", "known_errors": ["Against 15 barriers of small molecules on Ru, Rh, Ir and NiAl, derived from measurements (three are those of functionals that match molecular beams, one of them RPBE), the mean absolute error was 0.41 eV (46% of the mean size) in rev-vdW-DF2, 0.50 (55%) in r²SCAN+rVV10, 0.35 (39%) in optB88-vdW and 0.16 (18%) in RPBE. On average rev-vdW-DF2 put the 7 from the gas 0.56 eV (77%) too low, the 5 splittings on the surface 0.29 eV (31%) too low and the 3 recombinations 0.28 eV (22%) too high. In rev-vdW-DF2, 29 differences between them of over 0.2 eV (0.87 on average) were 58% off, and 86% had the right sign. So rev-vdW-DF2 missed our pass mark (0.2 eV and 25%, with differences under 50% off and 85% right in sign). RPBE met it. Trends between faces are barely tested. No measured case had a halogen, a precursor or a large ligand, or was on Mo or a silicide.", "In all 26 whole reactions that were checked against tabulated enthalpies (of metal halides, carbonyls and RuO₄), all four methods put the way from the gaseous precursor to the film too far uphill, by a mean 1.6 to 1.9 eV a molecule (47% to 57% of the mean size). Their spread doesn't show this error, and how it's shared among the steps is unknown.", "A random 162 steps were searched again on PET-MAD alone, about three times as hard and from another seed. In rev-vdW-DF2 its top was over 0.1 eV lower (about 14% of a typical barrier) in 24, and that much higher in 11. Only 10 of the lower ones were converged saddles that lead to the products, and those were at most 0.5 eV lower.", "As a test of the program alone, VASP made r²SCAN+rVV10 single points on the same structures for 1099 steps of smaller fragments without spin. Its barriers differed from our DFT code's by a mean 0.004 eV (0.6% of their mean size), and by at most 0.03."], "outcome": "The top is a saddle that was converged on DFT's forces, with a negative curvature along its mode. DFT relaxations from its two sides gave the structures before and after it. Those could stop at 0.05 eV/Å, so either may be a shelf and no true minimum.", "top_above_the_reactants_eV": {"rev-vdW-DF2": 0.54, "r²SCAN+rVV10": 0.7, "optB88-vdW": 0.47, "RPBE": 0.51, "range": "0.23 eV, 41% of their mean size (0.23 eV without RPBE)"}, "reaction_energy_eV": {"rev-vdW-DF2": 0.12, "r²SCAN+rVV10": 0.25, "optB88-vdW": 0.06, "RPBE": -0.1, "range": "0.35 eV, 264% of their mean size (0.19 eV without RPBE)", "signs": "differ, but only by RPBE's"}, "rates": {"about": "By transition-state theory, at kT/h over the highest in free energy of the top and the two sides, with no tunnelling, diffusion or count of equivalent paths. Where two fragments meet, a constant is per site, and is to be multiplied by both coverages. The adsorbate's atoms vibrate harmonically on a rigid slab, with imaginary modes and those under 50 cm⁻¹ raised to that, which understates the entropy of what is loosely bound.", "°C": [200, 300, 400], "forward": {"rev-vdW-DF2_zero_point_change_to_the_top_eV": -0.02, "rev-vdW-DF2_prefactor_over_the_top_at_300_°C_per_s": "1.3e+13", "log10_rate_constant_per_s": {"rev-vdW-DF2": [7.5, 8.5, 9.2], "r²SCAN+rVV10": [5.8, 7.1, 8.0], "optB88-vdW": [8.2, 9.1, 9.7], "RPBE": [7.8, 8.8, 9.5], "range": [2.4, 2.0, 1.7], "range_without_RPBE": [2.4, 2.0, 1.7]}}, "backward": {"rev-vdW-DF2_zero_point_change_to_the_top_eV": -0.01, "rev-vdW-DF2_prefactor_over_the_top_at_300_°C_per_s": "1.1e+12", "log10_rate_constant_per_s": {"rev-vdW-DF2": [7.7, 8.5, 9.0], "r²SCAN+rVV10": [7.4, 8.2, 8.8], "optB88-vdW": [7.8, 8.5, 9.1], "RPBE": [5.7, 6.9, 7.6], "range": [2.1, 1.6, 1.5], "range_without_RPBE": [0.4, 0.3, 0.3]}}}, "in_rev-vdW-DF2": {"apart": {"Al(EtCp)Cl*": "Al to 2 Al and 2 Co; C to 1 Al and 1 Co (×2); C to 1 Co (×2); C to 1 Al", "AlCl*": "Al to 2 Al and 2 Co", "(EtCp)*": "C to 1 Co (×2); C to 1 Al and 1 Co"}, "along_the_path": {"before": {"eV_against_the_top_on_the_structures_mesh": -0.36, "parting_Al1–C10_Å": 2.21, "bonded": "Al to 2 Al and 2 Co; C to 1 Co (×2); C to 1 Al; C to 1 Al and 1 Co (×2)"}, "top": {"eV_against_the_top_on_the_structures_mesh": 0.0, "parting_Al1–C10_Å": 2.75, "bonded": "Al to 2 Al and 2 Co; C to 1 Co (×2); C to 1 Al and 1 Co"}, "after": {"eV_against_the_top_on_the_structures_mesh": -0.26, "parting_Al1–C10_Å": 2.97, "bonded": "Al to 2 Al and 2 Co; C to 1 Co (×2); C to 1 Al and 2 Co"}}, "at_the_top": {"bonds_to_the_slab_Å": {"Al1–Co(s)": [2.34, 2.36], "Al1–Al(s)": [2.7, 2.73], "C9–Co(s)": [2.19], "C14–Co(s)": [2.1], "C16–Co(s)": [2.13], "C16–Al(s)": [2.36]}, "own_bonds_Å": {"C2–C6": 1.53, "C6–C9": 1.53, "C9–C10": 1.47, "C10–C12": 1.41, "C12–C14": 1.44, "C9–C16": 1.46, "C14–C16": 1.49, "Al1–Cl18": 2.14}, "bader_charge_e": -0.02, "bader_charges_e": {"Al1": 1.56, "C2": 0.02, "C6": 0.06, "C9": -0.11, "C10": -0.25, "C12": -0.08, "C14": -0.17, "C16": -0.34, "Cl18": -0.82}, "work_function_eV": {"clean": 5.0, "with_it": 4.6}, "d_band_centre_of_the_bonded_atoms_when_clean_eV": -0.72, "largest_move_of_a_slab_atom_Å": 0.21, "wavenumbers_cm-1": "91i 49 65 83 94 106 130 143 155 163 198 229 243 279 323 408 519 544 564 633 692 750 760 808 831 877 890 944 961 1007 1034 1042 1044 1124 1168 1235 1252 1273 1312 1350 1369 1379 1409 1430 1449 2881 2913 2926 2973 2983 3011 3036 3071 3103", "structure_Å": "Al1 0.00 0.00 1.71; C2 -0.14 3.96 3.40; H3 0.53 3.80 2.53; H4 -0.05 3.08 4.05; H5 0.25 4.83 3.95; C6 -1.58 4.21 2.97; H7 -1.65 5.17 2.43; H8 -2.20 4.33 3.89; C9 -2.24 3.11 2.15; C10 -2.00 1.70 2.52; H11 -1.20 1.40 3.20; C12 -3.19 0.97 2.37; H13 -3.33 -0.07 2.68; C14 -4.25 1.82 1.91; H15 -5.25 1.70 2.33; C16 -3.65 3.19 1.80; H17 -4.23 4.04 2.19; Cl18 0.52 -0.47 3.73; Al(s) -1.68 1.16 -0.06; Al(s) 1.66 -1.19 -0.11; Co(s) 0.79 1.14 -0.18; Co(s) -0.84 -1.15 -0.18; Co(s) -2.53 3.47 0.01; Co(s) -4.14 1.15 -0.07; Al(s) -5.00 3.53 -0.11"}}, "doubts": ["Some of these results are doubtful; see the notes after them."], "notes_on_the_results": {"doubts": ["Al(EtCp)Cl* has a ring that lies on the slab, and holds its Al by only one carbon, so it's well on the way to splitting."]}, "run_times": ["a search for a fragment's poses with the learned potential PET-MAD (82 atoms): 756 s on 16 vCPUs (Intel Xeon).", "a search for a step's saddles with the learned potential PET-MAD (82 atoms): 599 s on 16 vCPUs (AMD EPYC).", "rev-vdW-DF2 search for a saddle and its ends in our DFT code, with the learned potential PET-MAD choosing the steps, 2 runs (82 atoms): 331 to 466 s each on 16 vCPUs (AMD EPYC).", "rev-vdW-DF2 relaxation of a slab in our DFT code (64 atoms): 17 s on 16 vCPUs (AMD EPYC).", "rev-vdW-DF2 single point on a slab in our DFT code, with a search for lower electronic states, 3 runs (64 to 82 atoms): 11 to 374 s each on 16 vCPUs (AMD EPYC).", "r²SCAN+rVV10 single point on a slab in our DFT code, with a search for lower electronic states, 2 runs (64 to 82 atoms): 66 to 82 s each on 16 vCPUs (AMD EPYC).", "optB88-vdW single point on a slab in our DFT code, with a search for lower electronic states, 2 runs (64 to 82 atoms): 23 to 76 s each on 16 vCPUs (AMD EPYC, Intel Xeon).", "RPBE single point on a slab in our DFT code, with a search for lower electronic states, 2 runs (64 to 82 atoms): 18 to 72 s each on 16 vCPUs (AMD EPYC, Intel Xeon).", "searches for saddles and their ends with a learned potential, and not DFT (82 atoms): 19 s on one shared H100.", "rev-vdW-DF2 force constants of an adsorbate by finite differences in our DFT code, 3 runs (82 atoms): 344 to 1,531 s each on 16 vCPUs (AMD EPYC, Intel Xeon)."]}